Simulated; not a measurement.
{"formula": "ScCuAs2", "space_group": "I4/mmm", "property": "plasma frequency and Fermi velocity", "method": {"name": "r²SCAN", "program": "The DFT code and BoltzTraP2 26.3.1", "known_error": "In our tests on 28 metals, its plasma frequencies missed the measured ones by 13% in the median and were mostly too high, most of all in the magnets Fe and FeSn, at 1.7 and 2.6 times the measured."}, "notes": ["BoltzTraP2 interpolated the bands from 14396 irreducible k-points. The sums over the Fermi surface are at 300 K, without spin–orbit coupling. The plasma frequency is Drude's, unscreened. All electrons are taken to have one mean free path λ, which isn't calculated. Correlations that make electrons heavier are left out."], "caution": "The crystal's structure or ground state is in some doubt; see the notes after the results.", "structure": {"cell": {"a": 3.75, "c": 19.288}, "sites": [["Sc", "4e", 0, 0, 0.1175], ["Cu", "4d", 0, 0.5, 0.25], ["As", "4c", 0, 0.5, 0], ["As", "4e", 0, 0, 0.3347]], "relaxed_in": "r²SCAN", "starting_structure": "a calculated one from the Alexandria database"}, "values": {"plasma_frequency_eV": 5.2, "rms_fermi_velocity_1e5_m_per_s": 9.84, "resistivity_times_mean_free_path_1e-16_ohm_m2": 20.3, "lowest_plasma_frequency_eV": 1.5, "highest_plasma_frequency_eV": 6.28, "resistivity_times_mean_free_path_along_best_axis_1e-16_ohm_m2": 14.2, "resistivity_times_mean_free_path_along_worst_axis_1e-16_ohm_m2": 139}, "ground_state": {"method": "r²SCAN", "program": "dft", "energy_above_hull_meV_per_atom": 38, "magnetic_order": "none"}, "notes_on_the_results": {"notes": ["The plasma frequency is 6.28 eV in the ab plane and 1.50 along c, with a root mean square of 5.20. On their own k-mesh, these sums have 0.18 states per eV and atom at the Fermi level.", "The resistivity times λ is 14.2 × 10⁻¹⁶ Ω m² in the ab plane and 139 along c, with a harmonic mean of 20.3.", "The remaining notes are on the crystal's structure and ground state.", "Another structure of this formula, one built by analogy with a form of LuCuAs₂, in space group P4/nmm, lies 25 meV per atom below the crystal."]}, "run_times": {"this_property": ["r²SCAN single point with band energies, 2 runs (8 atoms, 324 k-points): 21 s (bands at 65 k-points) and 32 s (bands at 157 k-points) on 4 vCPUs (Intel Xeon).", "r²SCAN single point with band energies, 22 runs (8 atoms, 324 k-points): from 10 s (bands at 320 k-points) to 58 s (bands at 1,800 k-points) on 16 vCPUs, summing to 9.7 min.", "BoltzTraP2, band interpolation and Boltzmann transport, 5 runs (8 atoms, 3 bands): from 6 s (65 irreducible k-points) to 55 s (2,436 irreducible k-points) on 4 vCPUs, summing to 89 s.", "BoltzTraP2, band interpolation and Boltzmann transport, 2 runs (8 atoms, 3 bands): 3.4 min (6,521 irreducible k-points) and 21 min (14,396 irreducible k-points) on 32 vCPUs (AMD EPYC).", "Together these used 16 vCPU-hours."]}}